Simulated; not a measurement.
{"formula": "V3Fe5", "space_group": "Cmmm", "property": "magnetic moments under pressure", "method": {"name": "r²SCAN, from cells of slightly less and more volume with the shape and atoms relaxed, at 0 K", "program": "dft", "known_error": "In our tests of r²SCAN on three strongly magnetic metals, the net moment's fall with pressure was within 12% of the measured one in two of them, but three times too small in YFe₂, and in 29 crystals whose d ln m/d ln V was 1 or more, another meta-GGA found no magnetic order in half, and typically differed by a factor of two in the rest."}, "notes": ["r²SCAN can give V, Cr or Mn moments that are too large, or that the real metal lacks, and may then make it far too soft. In one test, on ten metals in which a third or more of the atoms were of those elements and had at least 1 μB, three bulk moduli were 24 to 43% below the measured ones, and the rest within 18%.", "The remaining notes are on the crystal's structure and ground state.", "r²SCAN puts the magnetic metals Cr, Fe and Co too low in energy beside many of their compounds, so one that has been made can seem unstable, most of all where that element is among its competing phases.", "r²SCAN can give a metal moments that are too large, or that the real one lacks, and can choose the wrong order."], "values": {"log_moment_slope_with_log_volume": 1.64, "hydrostatic_bulk_modulus_GPa": 141}, "structure": {"cell": {"a": 5.816, "b": 8.226, "c": 4.12}, "sites": [["V", "2a", 0, 0, 0], ["V", "4j", 0, 0.2549, 0.5], ["Fe", "2b", 0.5, 0, 0], ["Fe", "4e", 0.25, 0.25, 0], ["Fe", "4h", 0.2469, 0, 0.5]], "relaxed_in": "r²SCAN", "starting_structure": "a calculated one from the Alexandria database"}, "ground_state": {"method": "r²SCAN", "program": "dft", "energy_above_hull_meV_per_atom": 47, "magnetic_order": "ferrimagnetic"}, "notes_on_the_results": {"notes": ["With 2% less and more volume (steps of 0.02 in ln V), and the shape and atoms relaxed, in the same magnetic order, the pressure changes by +2.94 and −2.71 GPa, which is a bulk modulus of 141 GPa. Each 1% of volume changes a by 0.34%, b by 0.33% and c by 0.33%.", "The integral of the spin density's size, which is 2.28 μB per atom, changes by −3.37% when squeezed and by +3.18% when stretched, so d ln m/d ln V is 1.64. The net moment changes by −0.081 and +0.067 μB per formula unit."]}, "run_times": {"this_property": ["r²SCAN relaxation in a fixed cell, 6 runs (8 atoms, 864 k-points, spin-polarised): from 14 s (1 step) to 28 s (3 steps) on 16 vCPUs (AMD EPYC), summing to 2.1 min."]}}